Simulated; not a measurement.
{"formula": "Y6Ni2Zn", "space_group": "Immm", "property": "optical response and colour of a metal", "method": {"name": "r²SCAN", "program": "dft", "known_error": "In our tests on 21 metals, its reflectance near 633 nm missed the measured one by 4 percentage points in the median, but by 19 to 28 in copper, TiN and AuAl₂, and in an earlier test by 38 in VN."}, "notes": ["The spectrum is that of independent particles, without local fields or spin–orbit coupling. The free electrons' damping isn't calculated, but taken as 0.1 eV. The transitions between bands are smeared by 0.1 eV, and their lifetimes, which would smooth peaks and dips, are left out.", "A reflectance is a flat surface's at normal incidence, and the colour is that of its mirror reflection in daylight. They and ε are means over polarisations. The film is free-standing and has that mean ε, and the sunlight is AM1.5G. The sphere is far smaller than the wavelength, and a value for a range is a mean over photon energy.", "The lowest plasmon is taken as the first energy at which ε₁ rises through zero with an ε₂ under 2, or under 5 if that zero is sharp. The strongest peak of energy loss can lie far higher. Over 8 eV ε₁ often grazes zero, so the plasmon can be many eV wide, and another zero could have counted. Its energy hasn't been tested against measurement."], "values": {"unscreened_plasma_energy_of_free_electrons_eV": 1.77, "least_unscreened_plasma_energy_over_polarisations_eV": 1.43, "polarisation_of_plasmon_and_onset": "along a", "lowest_plasmon_eV": 12.61, "interband_onset_eV": null, "reflectance_percent": {"450 nm": 52, "550 nm": 54, "633 nm": 57, "650 nm": 57}, "permittivity_at_633_nm": {"ε1": -5.0, "ε2": 18}, "interband_ε2": {"0.5 eV": 57, "0.75 eV": 49, "1 eV": 38, "1.25 eV": 29, "1.5 eV": 26, "2 eV": 17, "3 eV": 11, "5 eV": 4.8}, "plasmonic_quality_−ε1/ε2_at_633_nm": 0.28, "colour_CIELAB": {"L*": 79, "a*": 1, "b*": 3, "C*": 3}, "sunlight_absorbed_by_an_opaque_piece_percent": 42, "daylight_through_a_10_nm_film_percent": 28, "width_of_hyperbolic_range_eV": 0.0, "absorption_of_a_small_sphere_in_water_um2_per_um3": {"400 to 700 nm": 19, "700 to 1350 nm": 5.3}, "mean_interband_ε2_from_800_to_2500_nm": 39}, "structure": {"cell": {"a": 9.353, "b": 9.649, "c": 9.862}, "sites": [["Y", "8l", 0, 0.3076, 0.2386], ["Y", "8m", 0.1918, 0, 0.1731], ["Y", "8n", 0.2796, 0.3215, 0], ["Ni", "4g", 0, 0.1533, 0], ["Ni", "4i", 0, 0, 0.3835], ["Zn", "2b", 0, 0.5, 0.5], ["Zn", "2d", 0.5, 0, 0.5]], "relaxed_in": "r²SCAN", "starting_structure": "a calculated one from the Alexandria database"}, "ground_state": {"method": "r²SCAN", "program": "dft", "energy_above_hull_meV_per_atom": 3, "magnetic_order": "none"}, "notes_on_the_results": {"notes": ["The free electrons' plasma energy is 1.77 eV (2.0 along a, 1.4 along b and 1.9 along c). The plasmon is given for light polarised along a, where the crystal conducts best. That polarisation's ε₁ first rises through zero at 0.63 eV, but with an ε₂ of 41 that is too damped to count as a plasmon. The lowest zero that is sharp, or has little loss, is the plasmon at 12.61 eV.", "For light polarised along a, the ε₂ of the transitions between bands is already over 1 at 0.3 eV, the lowest energy that is looked at, so no onset is given. A clear window, in which it stays under 1 just above the plasmon, is looked for only where the plasmon lies under 5 eV.", "At 633 nm, by axis, ε is −0.84 + 16i along a, −2.5 + 16i along b and −12 + 22i along c. Depending on the polarisation, it reflects 51% along a, 54% along b and 67% along c, a contrast of 16 points.", "The absorption of a small sphere of it in water has no strong, clear peak between 0.5 and 5 eV, but rises to 97 μm² per μm³ by 5 eV. The sphere's plasmon needs ε₁ near −3.5 and a small ε₂.", "From 0.3 eV, the lowest energy that is looked at, to 0.62 eV, ε₁ is negative for one polarisation and positive for another, and that is the widest of several such stretches. But to count as hyperbolic it has to be larger in size than ε₂ in both, and no such range is 0.05 eV wide. Within that stretch it comes nearest at 0.31 eV, where ε is −41 + 110i along a, 21 + 105i along b and −16 + 99i along c."]}, "run_times": {"this_property": ["r²SCAN single point with independent-particle optics (18 atoms, 192 k-points, 318 bands, k·p interpolation between the k-points): 2.2 min on 16 vCPUs (AMD EPYC)."]}}